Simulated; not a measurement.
{"formula": "CuBF4", "space_group": "P2_1/c", "property": "elastic stiffness", "method": {"name": "r²SCAN, from the stresses under strains of about 1% with the atoms relaxed, at 0 K", "program": "dft", "known_error": "In our tests of r²SCAN on semiconductors and insulators without moments, the bulk modulus was typically 6% from the measured one (167 crystals), and the shear modulus 4%, mostly too high (57)."}, "notes": ["The constants are the independent ones, in Voigt's notation, with x along a and y in the plane of a and b.", "The first three moduli are a polycrystal's, as Hill's means of Reuss's and Voigt's bounds, and they give the sound speeds and the Debye temperature. The hydrostatic bulk modulus is a single crystal's, in the limit of zero pressure. The minimum conductivity is Cahill's estimate of what vibrations alone would carry in the same solid fully disordered, at high temperature, and isn't the crystal's.", "An elastically stable crystal can still have unstable vibrations.", "The remaining notes are on the crystal's structure and ground state.", "r²SCAN puts Cu's and Ag's filled d levels too high, so such a compound's gap is typically 1 to 2 eV too narrow, and can close."], "values": {"bulk_modulus_GPa": 17.7, "shear_modulus_GPa": 10.0, "young_modulus_GPa": 25.3, "poisson_ratio": 0.26, "elastically_stable": true, "elastic_constants_GPa": {"C11": 27.7, "C12": 12.4, "C13": 11.7, "C22": 32.2, "C23": 11.9, "C33": 39.7, "C44": 10.4, "C55": 10.4, "C66": 15.1, "C15": -3.6, "C25": 1.2, "C35": -11.8, "C46": 0.8}, "density_g_per_cm3": 3.51, "hydrostatic_bulk_modulus_GPa": 16.3, "bulk_modulus_bounds_GPa": [16.3, 19.1], "shear_modulus_bounds_GPa": [8.7, 11.4], "universal_anisotropy_index": 1.8, "bulk_over_shear_modulus": 1.76, "young_moduli_along_x_y_z_GPa": [21.1, 22.1, 20.6], "linear_compressibilities_along_x_y_z_per_TPa": [25.4, 10.6, 25.3], "longitudinal_sound_speed_km_per_s": 2.98, "transverse_sound_speed_km_per_s": 1.69, "mean_sound_speed_km_per_s": 1.88, "debye_temperature_K": 246, "minimum_lattice_thermal_conductivity_W_per_m_K": 0.68}, "structure": {"cell": {"a": 4.737, "b": 9.16, "c": 7.299, "beta": 115.96}, "sites": [["Cu", "4e", 0.0208, 0.0301, 0.1761], ["B", "4e", 0.3198, 0.1755, 0.6499], ["F", "4e", 0.0534, 0.1483, 0.4729], ["F", "4e", 0.3044, 0.0986, 0.8166], ["F", "4e", 0.3365, 0.1727, 0.1971], ["F", "4e", 0.4085, 0.6364, 0.8626]], "relaxed_in": "r²SCAN", "starting_structure": "a calculated one from the Alexandria database"}, "ground_state": {"method": "r²SCAN", "program": "dft", "energy_above_hull_meV_per_atom": 70, "magnetic_order": "none"}, "run_times": {"this_property": ["r²SCAN relaxation in a fixed cell for the elastic constants, 9 runs (24 atoms, 72 k-points): from 11 s (1 step) to 31 s (6 steps) on 16 vCPUs (AMD EPYC), summing to 3.4 min."]}}